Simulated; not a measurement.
{"material": "amorphous In₄₁Sn₃₆Ga₂₃ oxide", "nominal_atomic_percent": {"Ga": 8.58, "In": 15.3, "O": 62.69, "Sn": 13.43}, "how_its_cells_were_made": "The learned potential PET-MAD-S 1.6 cooled 6 melts of about 100 atoms (starting temperature 3600 to 4000 K) at 80 to 250 K/ps, with its pressure corrected to DFT's, to 45% of their starting temperature, and then to 300 K in a few ps. VASP, in r²SCAN+rVV10 without spin, then relaxed each glass's atoms and volume at 0 K. Springs kept the hot anions from pairing. So fast a quench leaves more disorder than a real glass has, and the composition may really crystallise or unmix.", "cell": "Number 3 of 6. One cell's values scatter about the glass's.", "atoms_in_the_cell": {"Ga": 9, "In": 15, "O": 62, "Sn": 13}, "structure": {"method": "A learned potential's quench, last relaxed in r²SCAN+rVV10 by our DFT code.", "cubic_cell_side_angstrom": 10.793, "positions_angstrom": {"Ga": [[5.43, 1.33, 5.57], [4.98, 9.54, 7.58], [0.65, 2.33, 1.88], [2.43, 7.7, 7.52], [2.17, 2.81, 9.82], [3.86, 6.03, 2.96], [2.1, 10.14, 9.97], [6.15, 5.68, 10.64], [0.07, 6.23, 7.48]], "In": [[0.83, 4.84, 3.99], [8.56, 2.24, 4.0], [0.05, 3.12, 6.97], [2.61, 1.02, 7.24], [7.97, 1.28, 7.61], [0.87, 8.18, 3.94], [5.88, 10.73, 2.65], [3.21, 4.48, 7.02], [6.52, 7.52, 2.48], [10.29, 0.78, 9.86], [7.52, 9.65, 10.24], [7.47, 9.37, 5.2], [8.83, 4.75, 1.77], [4.19, 3.29, 1.25], [4.0, 7.96, 10.6]], "O": [[1.98, 5.96, 7.82], [2.21, 5.3, 2.41], [5.03, 5.18, 6.57], [8.12, 4.82, 3.86], [7.39, 6.16, 1.16], [5.45, 6.31, 3.93], [5.52, 9.15, 4.0], [5.59, 1.32, 1.17], [0.95, 7.93, 6.41], [4.59, 1.1, 3.89], [9.68, 2.19, 8.53], [8.87, 10.2, 8.52], [6.72, 1.11, 9.56], [7.8, 2.84, 2.22], [3.99, 8.02, 6.59], [9.52, 1.81, 5.85], [10.34, 0.92, 3.43], [3.66, 2.02, 10.5], [1.88, 7.29, 0.22], [5.61, 9.36, 9.44], [4.11, 10.54, 6.07], [6.67, 2.7, 4.98], [7.37, 5.65, 6.14], [10.49, 6.55, 3.76], [9.59, 9.66, 5.57], [4.69, 6.63, 1.32], [8.67, 3.61, 10.7], [6.51, 8.43, 7.02], [10.42, 3.58, 2.84], [2.91, 7.53, 3.77], [7.99, 7.77, 4.01], [1.61, 1.01, 9.32], [5.91, 3.87, 0.19], [10.4, 5.96, 0.77], [10.38, 4.72, 8.43], [4.56, 3.98, 3.27], [1.99, 3.08, 7.95], [7.29, 3.23, 7.71], [8.47, 0.55, 0.5], [6.73, 0.24, 6.31], [9.31, 7.22, 6.78], [0.72, 10.65, 7.14], [3.5, 10.0, 0.37], [2.9, 8.83, 8.86], [2.53, 4.4, 5.02], [3.08, 4.49, 10.46], [0.37, 9.67, 10.13], [0.18, 0.82, 1.03], [1.54, 1.88, 5.47], [10.52, 4.91, 5.85], [7.9, 10.77, 3.37], [7.43, 5.84, 9.09], [10.6, 7.57, 8.9], [8.9, 8.75, 0.67], [0.84, 3.36, 0.26], [1.8, 9.93, 4.51], [6.22, 9.21, 1.24], [4.08, 2.48, 6.17], [2.41, 2.42, 2.47], [4.25, 0.4, 8.33], [5.05, 6.57, 9.34], [0.13, 8.93, 2.15]], "Sn": [[6.18, 4.63, 4.78], [10.21, 9.0, 7.45], [1.51, 5.32, 0.53], [6.2, 6.51, 7.58], [3.69, 9.04, 4.83], [3.22, 2.62, 4.27], [8.54, 4.19, 8.83], [7.25, 2.27, 0.41], [4.85, 0.46, 10.21], [8.93, 6.28, 5.04], [10.69, 7.92, 0.2], [9.55, 10.41, 2.01], [0.2, 0.35, 5.23]]}}, "density": {"method": "The volume that VASP's r²SCAN+rVV10 gave after the learned potential's quench.", "known_error": "It was 4% from the measured density (root mean square) in 45 oxide glasses and dense films.", "g_per_cm3": 6.45}, "thermal_conductivity": {"method": "Calculated by the harmonic theory of Allen and Feldman, in r²SCAN+rVV10 without spin, by our plane-wave PAW DFT code. That relaxed the cell's atoms again at its volume, to 0.003 eV/Å, and found its force constants by perturbation theory, at 500 eV and Γ. They were interpolated to 4×4×4 wavevectors, with the long-ranged forces of the Born charges. A mode's diffusivity sums its couplings to the others by the heat flux, and we gave that sum's delta function a Gaussian's standard deviation of 1.1 meV, which is four spacings of the lower half of the modes. The modes have Bose–Einstein statistics, and the structure is frozen at every temperature. Anharmonicity, the long free paths of sound waves, any electrons' heat and a film's interfaces are left out.", "known_error": "It usually reads low, and it failed its check on films. For about 55 bulk oxide glasses at room temperature, it gave a median 0.8 of the measured value, and 0.65 to 1.1 for eight in ten. About a quarter of those were measured as diffusivities, which we multiplied by our own heat capacities. For 19 oxide and nitride films the median was 0.8 too, but that range was 0.5 to 1.6, and it predicted the changes between one laboratory's films no better than assuming none. In–Zn and In–Ga–Zn oxides read 0.45 to 0.75, and no oxide of Hf or Zr could be checked. Other temperatures are nearly unchecked, and the cold values can be much lower still, as Si₃N₄'s was at 100 K.", "at_300_k_w_per_m_k": 0.786, "along_x_y_and_z_at_300_k_w_per_m_k": [0.776, 0.821, 0.762], "by_temperature_w_per_m_k": {"100 K": 0.429, "150 K": 0.571, "200 K": 0.669, "250 K": 0.738, "300 K": 0.786, "400 K": 0.845, "500 K": 0.877, "600 K": 0.896}}, "dielectric_response": {"method": "Perturbation theory in r²SCAN+rVV10 by our DFT code, on a shifted 2×2×2 mesh, with the ions' part from the harmonic modes at Γ. One soft mode can dominate that part in a cell.", "known_error": "These weren't themselves checked against measurements. In 356 oxide cells both constants were a median 2% above those of a method in VASP, whose static constant erred by about 25% against measured oxides. That one was 1.6 to 1.8 times too high for five of nine films with much La or Zr, and only 0.4 to 0.6 of the four highest measured constants, those of Nb₂O₅, SrTa₂O₆, LaLuO₃ and a bismuth borate.", "electronic_dielectric_constant": 4.22, "static_dielectric_constant": 17.3, "mean_born_charges_e": {"Ga": 3.03, "In": 3.34, "O": -2.08, "Sn": 3.99}}, "notes_on_the_results": {"remarks": ["1 of the 6 melts showed Bragg peaks at first, and ended amorphous only when cooled again, faster."]}, "run_times": ["r²SCAN+rVV10 relaxation, perturbation theory with a field and Allen–Feldman sums in our DFT code (99 atoms): 668 s on 16 vCPUs (AMD EPYC)."]}